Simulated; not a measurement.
{"formula": "Ti3Zn7", "space_group": "C2/m", "property": "magnetic ground state among collinear orders", "method": {"name": "r²SCAN", "program": "dft", "known_error": "On metals with no moment on V to Ni or in an f shell in our tests, it told rightly whether a magnet has a net moment or is an antiferromagnet in 4 of 7, gave moments to 7 of 18 that have no magnetic order, and made weak magnets' moments several times too large. Its competing phases and elements may have used any of our builds. Put on one zero, their energies agreed within 0.13 meV per atom in nine of ten, but about one magnetic run in fifty ended in another state."}, "notes": ["The moments are spins alone, and a site's is that within a sphere whose radius is about 0.4 of its atom's shortest bond.", "A label such as Ti1 counts that element's sites, in the structure's order."], "caution": "Some of these results are doubtful; see the notes after them.", "structure": {"cell": {"a": 13.98, "b": 4.025, "c": 5.486, "beta": 107.71}, "sites": [["Ti", "2a", 0, 0, 0], ["Ti", "4i", 0.2038, 0, 0.6148], ["Zn", "2c", 0, 0, 0.5], ["Zn", "4i", 0.1981, 0, 0.1052], ["Zn", "4i", 0.393, 0, 0.1693], ["Zn", "4i", 0.4077, 0, 0.6786]], "relaxed_in": "r²SCAN", "starting_structure": "a calculated one from the Alexandria database"}, "values": {"magnetic_order": "ferrimagnetic", "kind_of_order_is_decided_in_this_method": false, "net_moment_μB_per_formula_unit": 0.35, "magnetisation_T": 0.028, "site_moments_μB": {"Ti1": -0.38, "Ti2": 0.35}, "spin_polarisation_at_fermi_level_percent": -22, "list_of_orders": [{"order": "the ground state's order (spins opposed in none of the Ti2–Ti2 pairs at 2.88 Å, all of the Ti1–Ti2 pairs at 3.69 Å, none of the Ti1–Ti1 pairs at 4.02 Å and none of the Ti2–Ti2 pairs at 4.50 Å)", "energy_meV_per_magnetic_atom": 0}, {"order": "spins opposed in none of the Ti2–Ti2 pairs at 2.88 Å and all at 4.50 Å (0.3 μB on only 2/3 of the Ti)", "energy_meV_per_magnetic_atom": 3.2}, {"order": "spins opposed in none of the Ti2–Ti2 pairs at 2.88 Å and all at 4.50 Å (0.4 μB on only 2/3 of the Ti)", "energy_meV_per_magnetic_atom": 3.2}]}, "ground_state": {"method": "r²SCAN", "program": "dft", "energy_above_hull_meV_per_atom": 70}, "notes_on_the_results": {"notes": ["By their coarse meshes of k-points, the list's energies can be several meV off.", "The polarisation is averaged over about 0.1 eV, and is negative since it favours the minority spin.", "The magnetic order is undecided, since the lowest states are too close to rank with confidence. One of them has opposed spins and no net moment, and the values are for another. Spins are parallel out to 2.88 Å, and opposed in all of the Ti1–Ti2 pairs at 3.69 Å and in none of the Ti1–Ti1 pairs at 4.02 Å. DFT often gives a metal weak moments that the real one lacks, so this one's may not be real.", "This is the lowest state found from 14 collinear starts. The list's distances and energies, per Ti, are from rougher runs with fewer k-points, on the structure relaxed from parallel spins. Some spins of a parallel start turned over by themselves, so there is no relaxed parallel state to compare with. The list leaves out further states, from +4.5 up."]}}